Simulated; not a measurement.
{"formula": "Zn2SeS", "space_group": "P-4m2", "property": "point defect", "of": {"defect": "V on Zn's site"}, "method": {"name": "HSE06 supercell at one k-point, with the atoms held where r²SCAN left them after a search in PBEsol, and corrected for its size", "program": "VASP 6.6.1, with our DFT code for the band gap and the permittivities, and pydefect 0.10.1 for the correction", "known_error": "Twelve levels of V to Ni in five semiconductors, none an oxide or halide, lay 0.2 eV too near the valence band on average and up to 0.75."}, "notes": ["VASP then ran HSE06 on four of the defect's structures and on the perfect cell, with the atoms held. Those are the states that were stable in r²SCAN or might become so, with any other spin that lay lowest in PBEsol but that neither of the two could hold, and the hybrid hasn't tested any other charge. The valence-band top is the perfect cell's highest level, moved by r²SCAN's step from its k-point to the true top, and the gap of 2.8 eV is HSE06's by our DFT code.", "Where V has a partly filled d or f shell, its levels are less sure, since its structures and spins come from semilocal functionals, and a hybrid too can misplace such a shell.", "Only the nearest neighbours are listed, so longer bonds may be left out.", "The remaining notes are on the crystal's structure and ground state.", "The gap in r²SCAN is typically 20 to 30% too narrow, by our tests."], "caution": "Some of these results are doubtful; see the notes after them.", "structure": {"cell": {"a": 3.909, "c": 5.527}, "sites": [["Zn", "2g", 0, 0.5, 0.2629], ["Se", "1a", 0, 0, 0], ["S", "1c", 0.5, 0.5, 0.5]], "relaxed_in": "r²SCAN", "starting_structure": "a calculated one from the Materials Project"}, "values": {"host_band_gap_eV": 2.76, "stable_charges": [1, 0], "transition_levels": [{"charges": "+1/0", "above_valence_band_eV": 1.39, "below_conduction_band_eV": 1.37}]}, "ground_state": {"method": "r²SCAN", "program": "our DFT code", "energy_above_hull_meV_per_atom": 10, "magnetic_order": "none"}, "notes_on_the_results": {"notes": ["Charges from +3 to −3 were calculated, in a supercell of 48 atoms whose images lie 10.3 Å apart. There, at one mean-value k-point, away from Γ, VASP relaxed 43 defect structures with PBEsol, and then, with r²SCAN, the best at each charge that the defect held. A relaxation stops, often at its first step in the second functional, once it is predicted to gain under 4 meV more in the first or 8 meV in the second, and that gain is counted. One that runs out of steps may have up to 50 meV left. The size correction (after Kumagai and Oba) uses a static permittivity of 9.0.", "As the Fermi level rises through the gap, the defect's charge goes from +1 to 0. (+1/0) lies 1.39 eV above the valence-band top and 1.37 eV below the conduction-band bottom. No negative state was found to be stable in the gap.", "Counting from the valence-band top, the study from r²SCAN's energies, in the same gap, has (+1/0) at 1.55 eV.", "At a charge of +1, with two unpaired electrons and 91% of the atoms' spin on one V, it has 2 S at 2.35 Å and 2 Se at 2.45 Å, where Zn had 2 S at 2.35 Å and 2 Se at 2.44 Å. At a charge of 0, with three unpaired electrons and 94% of the atoms' spin on one V, it has 2 S at 2.41 Å and 2 Se at 2.52 Å, where Zn had 2 S at 2.35 Å and 2 Se at 2.44 Å.", "HSE06 often makes so wide a gap too narrow, by a few tenths of an eV or, in the widest, by over 2 eV, so levels may lie further from one edge or both than is given, and one just inside the true gap may be missed."]}, "run_times": {"this_property": ["Our DFT code, r²SCAN single point (4 atoms, 96 k-points): 10 s on 4 vCPUs (AMD EPYC 7R43).", "Our DFT code, HSE06 single point (4 atoms, 108 k-points): 9 s on 16 vCPUs (Intel Xeon).", "Our DFT code, r²SCAN single point with band energies (4 atoms, 216 k-points, bands at 4 k-points): 4 s on 4 vCPUs (AMD EPYC 9R45).", "Our DFT code, r²SCAN DFPT Γ-point phonons, permittivity and Born charges with their ground state (4 atoms, 245 k-points, further k-points of its own for the field's response): 20 s on 4 vCPUs (AMD EPYC 9R45).", "pydefect, finite-size charge corrections, 47 runs: 1 to 4 s each on 4 vCPUs, summing to 1.7 min.", "Its runs, timed or not, include those on the perfect crystal, and the semilocal search for the defect's structures."]}}